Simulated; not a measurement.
{"subject": "a clean grain boundary", "material": "Cu (fcc)", "boundary": "Σ5 (210)[001] symmetric tilt boundary", "method": "Plane-wave PAW DFT in our DFT code, at 0 K, without vibrations or spin–orbit coupling. The cell is a periodic bicrystal of 30 atoms, with two equivalent boundaries about 12 Å apart. r²SCAN relaxed its atoms (to 0.01 eV/Å, from a shaken start in place of the program's test for saddles) and its third vector, with the other two held at r²SCAN's bulk lattice. The boundary's energy is the bicrystal's excess over the perfect crystal, on the same k-points in the plane. The work of separation is the energy to part one boundary into two faces in the same repeat, so it has no plastic work and no larger reconstruction. The faces are as the cut leaves them, and may keep part of the boundary. r²SCAN relaxed the faces on a coarser mesh, and their energy is on the bicrystal's. The values in PBEsol and RPBE are single points on r²SCAN's structures, scaled evenly to each method's own bulk volume. The bicrystal's mesh has 378 k-points, a Gaussian smearing of 0.15 eV is extrapolated to none, and the smooth cutoff's middle is 450 eV in r²SCAN, 450 eV in PBEsol and 450 eV in RPBE. The search for lower electronic states was on for these energies.", "search": "Potentials only proposed the structures. 1,082 trials, many with annealing, varied the grains' slide and the boundary's number of atoms, in repeats of up to 7 coincidence cells. Most ran on the learned potential NEP89, and the learned potential PET-MAD ranked the best. The first two searches, which were independent, ended on the same energy. r²SCAN relaxed 6 candidates, and this is the lowest that ended soundly, or the simplest within 0.003 J/m² plus 0.7% of it. The cut is the weakest that the potential found among 13 flat and wavy ones.", "lab_check": "This sort missed its lab check, of clean boundaries in metals. The median of three of our higher-energy boundaries stood for a polycrystal. The energies were measured hot, and ours are at 0 K. Works of separation are unchecked.", "our_tests": "These are of samples from all our crystals. Of 62 boundaries searched again, about three times as long and from other seeds, 4 fell by 3 to 5% in energy and no other by over 1%. In 30, grains 1.7 times as thick changed the energy by 1.3% on average (at most 6.5%), and the excess volume by 0.03 Å (10% of its mean). Relaxing 13 again, with no symmetry and the program's own tolerances and test for saddles, left 12 within 0.5%, while one grain of the other transformed. On six, VASP's r²SCAN was within 3% of our DFT code's in the work of separation, and in the energy within 4%, or 0.003 J/m² for a twin of 0.02.", "geometry": {"relation": "The upper grain is the lower one turned by 180° about the boundary's normal.", "disorientation_deg": 36.9, "lower_grain's_directions": {"x": "[001]", "y": "[1-20]"}, "r²SCAN_lattice_constants_A": [3.576, 3.576, 3.576], "in_series": ["symmetric tilt about [001], at 53.1° (the tilt angle, which is 0° on (100))", "symmetric tilt about [11-2], at 101.5° (the tilt angle, which is 0° on (1-10))", "the misorientation of the (310) twin, on other planes through [001], at 45.0° (the plane's inclination to (310))"]}, "boundary_energy_J_m2": {"r²SCAN": 0.998, "PBEsol": 1.052, "RPBE": 0.813}, "work_of_separation_J_m2": {"r²SCAN": 2.86, "PBEsol": 3.0, "RPBE": 1.99}, "agreement": "The methods agree on the sign of the boundary's energy, and span 24% of r²SCAN's value. The methods agree on the sign of the work of separation, and span 35% of r²SCAN's value.", "r²SCAN_form": {"about": "A bond joins atoms within 3.05 Å. An atom is disturbed if its nearest shells, of twelve or more atoms, lie, as a root mean square, over a tenth of the shortest bond from their places in either grain. A hole's radius is the distance from its middle to the nearest nucleus. Counts are for one boundary.", "excess_volume_A3_per_A2": 0.35, "repeat_in_coincidence_cells": 1, "repeat's_area_A2": 14.3, "the_boundary's_plane_is": "a mirror", "disturbed_atoms_per_nm2": 35.0, "net_bonds_missing_per_nm2": 21.0, "bonds_cut_in_separation_per_nm2": 49.0, "shortest_distances_A": {"bicrystal": {"Cu–Cu": 2.27}, "bulk": {"Cu–Cu": 2.53}}, "roomiest_hole's_radius_A": {"bicrystal": 2.02, "bulk": 1.79}}, "r²SCAN_sites": {"about": "The 4 most disturbed of the boundary's unlike sites, and then the bulk's.", "columns": ["element", "height_over_the_boundary_A", "in_each_repeat", "bonds", "shortest_bond_A", "mean_bond_A", "voronoi_volume_A3", "bader_charge_e"], "rows": [["Cu", 0.0, 1, 12, 2.6, 2.63, 13.3, 0.04], ["Cu", 1.13, 2, 10, 2.27, 2.49, 11.8, -0.06], ["Cu", 1.67, 2, 11, 2.45, 2.55, 12.5, 0.03], ["Cu", 2.56, 2, 12, 2.44, 2.54, 11.5, 0.0], ["Cu", "bulk", null, 12, 2.53, 2.53, 11.4, 0.0]]}, "r²SCAN_other_forms": [{"repeat_in_coincidence_cells": 6, "boundary_energy_J_m2": 1.05, "excess_volume_A3_per_A2": 0.32}, {"repeat_in_coincidence_cells": 5, "boundary_energy_J_m2": 1.059, "excess_volume_A3_per_A2": 0.33}], "r²SCAN_structure": {"about": "The relaxed bicrystal, in Cartesian Å. One boundary lies at z = 12.34, and the other at about 0.", "cell": [[3.576, 0.0, 0.0], [-1.788, 3.998, 0.0], [0.0, 0.0, 24.686]], "atoms": ["Cu -0.89 3.90 0.00", "Cu 0.89 2.36 1.13", "Cu 2.68 0.77 1.67", "Cu -0.89 3.21 2.56", "Cu 0.89 1.57 3.40", "Cu 0.89 3.99 4.16", "Cu -0.89 2.40 4.97", "Cu 0.89 0.80 5.78", "Cu 0.89 3.20 6.56", "Cu 2.68 1.60 7.37", "Cu 0.89 0.01 8.19", "Cu 0.89 2.43 8.94", "Cu 2.68 0.79 9.78", "Cu -0.89 3.23 10.67", "Cu 0.89 1.64 11.21", "Cu 2.68 0.09 12.34", "Cu 0.89 1.64 13.48", "Cu -0.89 3.23 14.02", "Cu 2.68 0.79 14.90", "Cu 0.89 2.43 15.75", "Cu 0.89 0.01 16.50", "Cu 2.68 1.60 17.31", "Cu 0.89 3.20 18.13", "Cu 0.89 0.80 18.90", "Cu -0.89 2.40 19.72", "Cu 0.89 3.99 20.53", "Cu 0.89 1.57 21.28", "Cu -0.89 3.21 22.12", "Cu 2.68 0.77 23.01", "Cu 0.89 2.36 23.55"]}, "run_times": ["search for the boundary's low forms, on the learned potential NEP89 (in LAMMPS) and the learned potential PET-MAD, 2 runs: 575 to 587 s each on 16 vCPUs (AMD EPYC).", "r²SCAN relaxation of the bulk, in our DFT code (1 atoms): 13 s on 16 vCPUs (AMD EPYC).", "r²SCAN relaxation of one form of the boundary, with single points of it and of the perfect crystal, in our DFT code, 2 runs (30 atoms): 150 to 179 s each on 8 vCPUs (AMD EPYC).", "r²SCAN relaxation of one form of the boundary, with single points of it and of the perfect crystal, in our DFT code, 3 runs (148 to 208 atoms): 179 to 303 s each on 32 vCPUs (AMD EPYC).", "r²SCAN relaxation of one form of the boundary, with single points of it and of the perfect crystal, in our DFT code (62 atoms): 195 s on 16 vCPUs (AMD EPYC).", "search for the boundary's lowest vacancy and self-interstitial, on the search's potentials (180 atoms): 140 s on 16 vCPUs (AMD EPYC).", "r²SCAN relaxation of the boundary's supercell, in our DFT code, 3 runs (180 to 182 atoms): 53 to 106 s each on 16 vCPUs (AMD EPYC).", "search for the weakest cut, on the learned potential PET-MAD (30 atoms): 29 s on 16 vCPUs (AMD EPYC).", "r²SCAN relaxation and single point of the cleaved cell, in our DFT code (30 atoms): 201 s on 16 vCPUs (AMD EPYC).", "r²SCAN single points of the bicrystal and the perfect crystal, in our DFT code (30 atoms): 308 s on 16 vCPUs (AMD EPYC).", "PBEsol relaxation of the bulk, in our DFT code (1 atoms): 12 s on 16 vCPUs (AMD EPYC).", "PBEsol single points of the bicrystal and the perfect crystal, in our DFT code (30 atoms): 193 s on 8 vCPUs (AMD EPYC).", "PBEsol single point of the cleaved cell, in our DFT code (30 atoms): 93 s on 16 vCPUs (AMD EPYC).", "RPBE relaxation of the bulk, in our DFT code (1 atoms): 13 s on 16 vCPUs (AMD EPYC).", "RPBE single points of the bicrystal and the perfect crystal, in our DFT code (30 atoms): 219 s on 8 vCPUs (AMD EPYC).", "RPBE single point of the cleaved cell, in our DFT code (30 atoms): 93 s on 16 vCPUs (AMD EPYC).", "r²SCAN single points of the bicrystal and the perfect crystal, in our DFT code, 2 runs (148 to 182 atoms): 453 to 567 s each on 32 vCPUs (AMD EPYC)."]}